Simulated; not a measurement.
{"formula": "LiNd5S8", "space_group": "I-4", "property": "band gap", "method": {"name": "HSE06, without phonons or spin–orbit coupling", "program": "our DFT code", "known_error": "In our tests on six semiconductors with 4f electrons in the core, HSE06's gap was narrower than the measured one, mostly an edge of absorption, by 0.35 eV on average and by up to 0.6."}, "notes": ["Real 4f levels can lie within the gap, and absorb light below it.", "The remaining notes are on the crystal's structure and ground state.", "Nd is calculated as trivalent, with its 4f electrons held in the core, so their moment and levels are left out. Its PAW file is pslibrary's, regenerated with an added f projector that was set by agreement with VASP."], "structure": {"cell": {"a": 8.534, "c": 8.621}, "sites": [["Li", "2a", 0, 0, 0], ["Nd", "2c", 0, 0.5, 0.25], ["Nd", "8g", 0.1303, 0.2524, 0.6293], ["S", "8g", 0.0707, 0.3187, 0.9522], ["S", "8g", 0.0751, 0.1811, 0.3126]], "relaxed_in": "r²SCAN", "starting_structure": "a calculated one, made by putting other elements into a structure from the Materials Project or the Crystallography Open Database and relaxing it with the learned potential PET-OMat"}, "values": {"band_gap_eV": 2.69, "gap_type": "direct", "valence_top_at": "Γ", "conduction_bottom_at": "Γ", "least_direct_gap_eV": 2.69}, "ground_state": {"method": "r²SCAN", "program": "our DFT code", "energy_above_hull_meV_per_atom": 13, "band_gap_eV": 2.21, "magnetic_order_without_4f_moments": "none"}, "run_times": {"this_property": ["Our DFT code, HSE06 single point with band energies (14 atoms, 3×3×3 k-mesh, bands at 4 k-points): 2.2 min on 16 vCPUs (Intel Xeon)."]}}